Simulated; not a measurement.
{"formula": "C10H14Cl2F5N3Ti", "space_group": "C2/c", "property": "electric field gradients and quadrupole couplings", "method": {"name": "r²SCAN+rVV10", "program": "dft", "known_error": "In our tests on 74 crystals, 83 quadrupole couplings of various elements lay typically 10% from the measured ones, and within 25% four times in five, though small ones can be far off."}, "notes": ["The gradients are for atoms at rest. Vzz is the tensor's principal value of largest size. A coupling is the size of eQVzz/h, for the isotope's tabulated quadrupole moment Q (Stone, IAEA, INDC(NDS)-0833, 2021). A site's number counts its element's sites in the structure's order.", "Our tests had no ²H, and no ¹⁴N in a molecule. Where water or a CH₃, NH₃ or NH₄ group turns, a measured coupling is an average, and can be far smaller.", "The remaining notes are on the crystal's structure and ground state.", "In a crystal of molecules, the gap in r²SCAN+rVV10 was typically 35 to 45% narrower than by G₀W₀ in our tests."], "values": {"sites": {"N1": {"Vzz_1e21_V_per_m2": -3.33, "asymmetry": 0.64, "isotope": "14N", "quadrupole_coupling_size_MHz": 1.65, "highest_NQR_line_MHz": 1.5}, "N2": {"Vzz_1e21_V_per_m2": -6.67, "asymmetry": 0.25, "isotope": "14N", "quadrupole_coupling_size_MHz": 3.3, "highest_NQR_line_MHz": 2.68}, "H1": {"Vzz_1e21_V_per_m2": 2.8, "asymmetry": 0.06, "isotope": "2H", "quadrupole_coupling_size_MHz": 0.193, "highest_NQR_line_MHz": 0.148}, "H2": {"Vzz_1e21_V_per_m2": 3.34, "asymmetry": 0.09, "isotope": "2H", "quadrupole_coupling_size_MHz": 0.231, "highest_NQR_line_MHz": 0.178}, "H3": {"Vzz_1e21_V_per_m2": 2.76, "asymmetry": 0.06, "isotope": "2H", "quadrupole_coupling_size_MHz": 0.191, "highest_NQR_line_MHz": 0.146}, "H4": {"Vzz_1e21_V_per_m2": 2.72, "asymmetry": 0.07, "isotope": "2H", "quadrupole_coupling_size_MHz": 0.188, "highest_NQR_line_MHz": 0.144}, "H5": {"Vzz_1e21_V_per_m2": 2.8, "asymmetry": 0.06, "isotope": "2H", "quadrupole_coupling_size_MHz": 0.194, "highest_NQR_line_MHz": 0.148}, "H6": {"Vzz_1e21_V_per_m2": 2.8, "asymmetry": 0.06, "isotope": "2H", "quadrupole_coupling_size_MHz": 0.193, "highest_NQR_line_MHz": 0.148}, "H7": {"Vzz_1e21_V_per_m2": 2.73, "asymmetry": 0.07, "isotope": "2H", "quadrupole_coupling_size_MHz": 0.189, "highest_NQR_line_MHz": 0.145}, "Ti": {"Vzz_1e21_V_per_m2": -3.03, "asymmetry": 0.64, "isotope": "49Ti", "quadrupole_coupling_size_MHz": 18.1, "highest_NQR_line_MHz": 3.71}, "C1": {"Vzz_1e21_V_per_m2": -1.09, "asymmetry": 0.73}, "C2": {"Vzz_1e21_V_per_m2": 4.39, "asymmetry": 0.29}, "C3": {"Vzz_1e21_V_per_m2": 4.4, "asymmetry": 0.37}, "C4": {"Vzz_1e21_V_per_m2": 4.27, "asymmetry": 0.41}, "C5": {"Vzz_1e21_V_per_m2": 3.11, "asymmetry": 0.05}, "C6": {"Vzz_1e21_V_per_m2": 3.26, "asymmetry": 0.12}, "Cl": {"Vzz_1e21_V_per_m2": 6.58, "asymmetry": 0.23, "Vzz_axis": "towards a neighbouring Ti", "isotope": "35Cl", "quadrupole_coupling_size_MHz": 13.0, "highest_NQR_line_MHz": 6.56}, "F1": {"Vzz_1e21_V_per_m2": 29.2, "asymmetry": 0.09}, "F2": {"Vzz_1e21_V_per_m2": 28.9, "asymmetry": 0.12}, "F3": {"Vzz_1e21_V_per_m2": 28.5, "asymmetry": 0.15}}}, "structure": {"cell": {"a": 15.203, "b": 15.32, "c": 6.617, "beta": 109.07}, "sites": [["N", "4e", 0, 0.1847, 0.25], ["N", "8f", 0.1109, 0.3265, 0.1144], ["H", "8f", 0.063, 0.4538, 0.0153], ["H", "8f", 0.0845, 0.3051, 0.9602], ["H", "8f", 0.1531, 0.447, 0.267], ["H", "8f", 0.1795, 0.4335, 0.0265], ["H", "8f", 0.1872, 0.2104, 0.2141], ["H", "8f", 0.2282, 0.302, 0.3812], ["H", "8f", 0.2494, 0.2952, 0.1345], ["Ti", "4e", 0, 0.2967, 0.25], ["C", "4e", 0, 0.0968, 0.25], ["C", "4e", 0, 0.9113, 0.25], ["C", "8f", 0.0789, 0.0428, 0.8664], ["C", "8f", 0.0785, 0.0475, 0.3658], ["C", "8f", 0.1276, 0.4212, 0.1048], ["C", "8f", 0.1995, 0.2803, 0.2166], ["Cl", "8f", 0.0999, 0.3476, 0.5777], ["F", "4e", 0, 0.8242, 0.25], ["F", "8f", 0.1549, 0.0861, 0.9828], ["F", "8f", 0.1555, 0.0889, 0.4838]], "relaxed_in": "r²SCAN+rVV10", "starting_structure": "a measured one from the Crystallography Open Database"}, "ground_state": {"method": "r²SCAN+rVV10", "program": "dft", "energy_above_hull_meV_per_atom": 392, "magnetic_order": "none"}, "notes_on_the_results": {"notes": ["By Löwdin's projections, Cl's p orbital along the axis of Vzz holds 1.76 electrons, and the two across it 1.90 each on average. These counts move charge from anions to cations, so they compare only between sites with like neighbours, and to about 0.03 electron. In our tests an imbalance of under 0.2 electron followed the gradient poorly.", "The remaining notes are on the crystal's structure and ground state.", "Its volume ends 6% smaller than in the measured structure from which it began. The calculation leaves out thermal and zero-point expansion."]}, "run_times": {"this_property": ["r²SCAN+rVV10 single point with electric field gradients (70 atoms, 75 k-points): 48 s on 16 vCPUs (Intel Xeon).", "r²SCAN+rVV10 single point (70 atoms, 75 k-points): 1.8 min on 16 vCPUs (Intel Xeon).", "Together these used 41 vCPU-minutes."]}}